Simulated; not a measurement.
{"step": "SiHCl2* → SiHCl* + Cl*", "face": "Mo₃Si(110)", "about": "Part of a network of reactions for the thermal atomic layer deposition of Mo3Si on itself. The slab was cut from the crystal at rev-vdW-DF2's lattice (a = 4.891 Å), and is 6.7 Å thick, with its lowest 44% of atoms held and Si outermost. In rev-vdW-DF2 it had the lowest surface energy of 15 endings of 5 low-index faces that aren't polar, each in its smallest cell, at chemical potentials midway between those of the film's equilibria with its two neighbouring solids. In rev-vdW-DF2's tests of this slab with Cl, CO and an adatom, a finer k-mesh than the energies' moved an energy of adsorption by up to 0.008 eV (0.5%), a wider cell (where the site was the same) by 0.005 eV (0.3%), and more held layers by 0.05 eV (3.1%), where the percentages are of those energies' mean size.", "method": "Plane-wave PAW DFT in our DFT code. rev-vdW-DF2 made the structures and vibrations, from starts that learned potentials proposed, and r²SCAN+rVV10, optB88-vdW and RPBE are single points on those structures. optB88-vdW is close kin to rev-vdW-DF2, so their agreement shows little, and RPBE has no dispersion, so it binds large fragments too weakly. A star marks what is adsorbed. Each fragment is alone in its cell on a clean face, where a film that grows is crowded and rough. Energies are electronic, with no zero-point energy unless they say so. The slab is Mo48Si24, with its lowest 32 atoms held, in a cell of 1.35 nm² by 22.5 Å, with a dipole correction. Its k-mesh is 2×2 shifted for structures and 3×3 shifted for energies, which are extrapolated from a Gaussian smearing of 0.2 eV. Each energy had a search for lower electronic states. rev-vdW-DF2's also tested for a magnet, and the other methods have spin only where it found one. Wavenumbers are with the slab held still, so by the reduced mass the stretch of a bond to one of its atoms is too low, by up to about half where that atom is much the lighter. Reactants and products are each at their lowest found, and apart, from runs that aren't among those timed here. Atoms count as bonded within 1.22 times the sum of their covalent radii plus 0.1 Å, and hollows of different stacking aren't told apart.", "search": "The learned potential PET-MAD began 18 scans and 40 guesses with the bonds half made, and refined the lowest, which it also tried at 24 other places. Another learned potential climbed from 32 copies of the lowest tops. DFT tried 3 of the lowest paths, and a lower one may exist. Moves between sites and conformers are taken to be faster than the step. One calculator jumped between all these structures, which is the likely cause of any warning on its trajectory's energy.", "known_errors": ["Against 15 barriers of small molecules on Ru, Rh, Ir and NiAl, derived from measurements (three are those of functionals that match molecular beams, one of them RPBE), the mean absolute error was 0.41 eV (46% of the mean size) in rev-vdW-DF2, 0.50 (55%) in r²SCAN+rVV10, 0.35 (39%) in optB88-vdW and 0.16 (18%) in RPBE. On average rev-vdW-DF2 put the 7 from the gas 0.56 eV (77%) too low, the 5 splittings on the surface 0.29 eV (31%) too low and the 3 recombinations 0.28 eV (22%) too high. In rev-vdW-DF2, 29 differences between them of over 0.2 eV (0.87 on average) were 58% off, and 86% had the right sign. So rev-vdW-DF2 missed our pass mark (0.2 eV and 25%, with differences under 50% off and 85% right in sign). RPBE met it. Trends between faces are barely tested. No measured case had a halogen, a precursor or a large ligand, or was on Mo or a silicide.", "A random 162 steps were searched again on PET-MAD alone, about three times as hard and from another seed. In rev-vdW-DF2 its top was over 0.1 eV lower (about 14% of a typical barrier) in 24, and that much higher in 11. Only 10 of the lower ones were converged saddles that lead to the products, and those were at most 0.5 eV lower.", "As a test of the program alone, VASP made r²SCAN+rVV10 single points on the same structures for 1099 steps of smaller fragments without spin. Its barriers differed from our DFT code's by a mean 0.004 eV (0.6% of their mean size), and by at most 0.03."], "outcome": "The top is a saddle that was converged on DFT's forces, with a negative curvature along its mode. DFT relaxations from its two sides gave the structures before and after it. Those could stop at 0.05 eV/Å, so either may be a shelf and no true minimum.", "top_above_the_reactants_eV": {"rev-vdW-DF2": 0.18, "r²SCAN+rVV10": 0.18, "optB88-vdW": 0.21, "RPBE": 0.21, "range": "0.03 eV, 15% of their mean size (0.03 eV without RPBE)"}, "reaction_energy_eV": {"rev-vdW-DF2": -0.02, "r²SCAN+rVV10": -0.05, "optB88-vdW": 0.02, "RPBE": 0.07, "range": "0.12 eV, of values near zero (0.07 eV without RPBE)", "signs": "differ, but only by RPBE's"}, "rates": {"about": "By transition-state theory, at kT/h over the highest in free energy of the top and the two sides, with no tunnelling, diffusion or count of equivalent paths. Where two fragments meet, a constant is per site, and is to be multiplied by both coverages. The adsorbate's atoms vibrate harmonically on a rigid slab, with imaginary modes and those under 50 cm⁻¹ raised to that, which understates the entropy of what is loosely bound.", "°C": [200, 300, 400], "forward": {"rev-vdW-DF2_zero_point_change_to_the_top_eV": -0.02, "rev-vdW-DF2_prefactor_over_the_top_at_300_°C_per_s": "2.5e+12", "log10_rate_constant_per_s": {"rev-vdW-DF2": [10.6, 10.9, 11.2], "r²SCAN+rVV10": [10.6, 10.9, 11.2], "optB88-vdW": [10.3, 10.7, 10.9], "RPBE": [10.3, 10.6, 10.9], "range": [0.3, 0.3, 0.3], "range_without_RPBE": [0.3, 0.2, 0.3]}}, "backward": {"rev-vdW-DF2_zero_point_change_to_the_top_eV": 0.0, "rev-vdW-DF2_prefactor_over_the_top_at_300_°C_per_s": "2.0e+12", "log10_rate_constant_per_s": {"rev-vdW-DF2": [10.1, 10.5, 10.8], "r²SCAN+rVV10": [9.9, 10.3, 10.6], "optB88-vdW": [10.3, 10.6, 10.9], "RPBE": [10.7, 11.0, 11.2], "range": [0.8, 0.7, 0.6], "range_without_RPBE": [0.4, 0.3, 0.3]}}}, "in_rev-vdW-DF2": {"apart": {"SiHCl2*": "Si to 2 Mo and 2 Si; H to 1 Mo", "Cl*": "Cl to 1 Mo and 1 Si", "SiHCl*": "Si to 2 Mo and 2 Si; H to 1 Mo"}, "along_the_path": {"before": {"eV_against_the_top_on_the_structures_mesh": -0.17, "parting_Si2–Cl4_Å": 2.12, "bonded": "Si to 2 Mo and 2 Si; H to 1 Mo"}, "top": {"eV_against_the_top_on_the_structures_mesh": 0.0, "parting_Si2–Cl4_Å": 2.57, "bonded": "Si to 2 Mo and 2 Si; H to 1 Mo; Cl to 1 Si"}, "after": {"eV_against_the_top_on_the_structures_mesh": -0.25, "parting_Si2–Cl4_Å": 3.5, "bonded": "Si to 2 Mo and 2 Si; H to 1 Mo; Cl to 1 Mo and 1 Si"}}, "at_the_top": {"bonds_to_the_slab_Å": {"Si2–Mo(s)": [2.44, 2.64], "Si2–Si(s)": [2.57, 2.71], "H3–Mo(s)": [1.85], "Cl4–Si(s)": [2.3]}, "own_bonds_Å": {"Cl1–Si2": 2.07, "Si2–H3": 1.67, "Si2–Cl4": 2.57}, "bader_charge_e": -0.71, "bader_charges_e": {"Cl1": -0.71, "Si2": 1.21, "H3": -0.54, "Cl4": -0.67}, "work_function_eV": {"clean": 4.7, "with_it": 5.01}, "d_band_centre_of_the_bonded_atoms_when_clean_eV": -0.28, "largest_move_of_a_slab_atom_Å": 0.13, "wavenumbers_cm-1": "76i 67 76 85 145 184 241 266 548 629 1235 1452", "structure_Å": "Cl1 0.00 0.00 3.41; Si2 -0.01 0.85 1.52; H3 -1.68 0.97 1.40; Cl4 -0.21 3.28 2.34; Mo(s) -1.76 0.85 -0.45; Mo(s) 1.33 1.08 -0.50; Si(s) -0.18 -1.20 -0.03; Si(s) -0.23 3.11 0.04"}}, "run_times": ["a search for a fragment's poses with the learned potential PET-MAD (76 atoms): 436 s on 16 vCPUs (AMD EPYC).", "a search for a step's saddles with the learned potential PET-MAD (76 atoms): 364 s on 16 vCPUs (AMD EPYC).", "rev-vdW-DF2 search for a saddle and its ends in our DFT code, with the learned potential PET-MAD choosing the steps (76 atoms): 983 s on 16 vCPUs (AMD EPYC).", "rev-vdW-DF2 relaxation of a slab in our DFT code (72 atoms): 31 s on 16 vCPUs (AMD EPYC).", "rev-vdW-DF2 single point on a slab in our DFT code, with a search for lower electronic states, 3 runs (72 to 76 atoms): 19 to 301 s each on 16 vCPUs (AMD EPYC).", "r²SCAN+rVV10 single point on a slab in our DFT code, with a search for lower electronic states, 2 runs (72 to 76 atoms): 95 to 195 s each on 16 vCPUs (AMD EPYC).", "optB88-vdW single point on a slab in our DFT code, with a search for lower electronic states, 2 runs (72 to 76 atoms): 30 to 79 s each on 16 vCPUs (AMD EPYC).", "RPBE single point on a slab in our DFT code, with a search for lower electronic states, 2 runs (72 to 76 atoms): 39 to 50 s each on 16 vCPUs (AMD EPYC).", "searches for saddles and their ends with a learned potential, and not DFT (76 atoms): 17 s on one shared H100.", "rev-vdW-DF2 force constants of an adsorbate by finite differences in our DFT code (76 atoms): 335 s on 16 vCPUs (AMD EPYC)."]}